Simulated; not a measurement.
{"formula": "Ag2CdSiTe2Se2", "space_group": "Fmm2", "property": "infrared spectrum", "method": {"name": "r²SCAN+rVV10, from the harmonic vibrations at Γ and the Born charges, with the response to a field in r²SCAN", "program": "dft", "known_error": "In our tests of r²SCAN on 200 measured infrared and Raman lines of 41 crystals, half of the frequencies were within 1.6% and nine in ten within 7%, soft ones worst, but no intensity was compared with a measurement."}, "notes": ["By symmetry, the optical modes are 3A2, seen in Raman spectra alone; and 6A1 + 6B1 + 6B2, seen in both Raman and infrared spectra.", "Only a few kinds of bond are examined in naming a mode's motion, so it may also stretch others.", "The lines are at their harmonic, transverse frequencies. Stability away from Γ wasn't calculated. Intensities are areas, averaged over directions and for a mole of the formula as it's written. A relative one has the largest as 100, and is null where symmetry forbids the line. Brackets give the direction of the field that is absorbed. Only the main shares of the kinetic energy are given.", "The values leave out spin–orbit coupling.", "The remaining notes are on the crystal's structure and ground state.", "r²SCAN+rVV10 puts Cu's and Ag's filled d levels too high, so such a compound's gap is typically 0.6 to 1.1 eV too narrow, and can close."], "caution": "Some of these results are doubtful; see the notes after them.", "values": {"infrared_active_lines": 18, "strongest_line_cm-1": 365, "its_intensity_km_per_mol": 402, "total_intensity_km_per_mol": 1443, "highest_polar_longitudinal_frequency_cm-1": 390, "lines": [{"frequency_cm-1": 18, "symmetry": "B1 (∥ a)", "relative_intensity": 0, "raman_active": true, "kinetic_energy": "Cd 38%, Ag 27%, Se 23%"}, {"frequency_cm-1": 25, "symmetry": "B2 (∥ b)", "relative_intensity": 0, "raman_active": true, "kinetic_energy": "Ag 39%, Te 28%, Cd 24%"}, {"frequency_cm-1": 35, "symmetry": "A2", "relative_intensity": null, "raman_active": true, "kinetic_energy": "Ag 72%, Te 20%"}, {"frequency_cm-1": 59, "symmetry": "B2 (∥ b)", "relative_intensity": 0, "raman_active": true, "kinetic_energy": "Ag 67%, Te 28%"}, {"frequency_cm-1": 61, "symmetry": "B1 (∥ a)", "relative_intensity": 2, "raman_active": true, "kinetic_energy": "Ag 70%, Se 24%"}, {"frequency_cm-1": 63, "symmetry": "A1 (∥ c)", "relative_intensity": 0, "raman_active": true, "kinetic_energy": "Cd 58%, Te 23%"}, {"frequency_cm-1": 116, "symmetry": "B1 (∥ a)", "relative_intensity": 34, "raman_active": true, "kinetic_energy": "Ag 36%, Cd 27%, Te 18%"}, {"frequency_cm-1": 118, "symmetry": "A1 (∥ c)", "relative_intensity": 13, "raman_active": true, "kinetic_energy": "Ag 66%, Te 20%"}, {"frequency_cm-1": 119, "symmetry": "B2 (∥ b)", "relative_intensity": 15, "raman_active": true, "kinetic_energy": "Te 37%, Ag 35%, Cd 22%"}, {"frequency_cm-1": 133, "symmetry": "A2", "relative_intensity": null, "raman_active": true, "kinetic_energy": "Te 68%, Se 25%"}, {"frequency_cm-1": 139, "symmetry": "B1 (∥ a)", "relative_intensity": 4, "raman_active": true, "kinetic_energy": "Te 37%, Se 26%, Ag 21%"}, {"frequency_cm-1": 141, "symmetry": "A1 (∥ c)", "relative_intensity": 0, "raman_active": true, "kinetic_energy": "Te 71%, Se 19%"}, {"frequency_cm-1": 148, "symmetry": "B2 (∥ b)", "relative_intensity": 19, "raman_active": true, "kinetic_energy": "Te 55%, Cd 38%"}, {"frequency_cm-1": 160, "symmetry": "B1 (∥ a)", "relative_intensity": 6, "raman_active": true, "kinetic_energy": "Se 72%, Ag 19%"}, {"frequency_cm-1": 163, "symmetry": "A1 (∥ c)", "relative_intensity": 6, "raman_active": true, "kinetic_energy": "Se 57%, Te 27%, Cd 16%"}, {"frequency_cm-1": 168, "symmetry": "B2 (∥ b)", "relative_intensity": 8, "raman_active": true, "kinetic_energy": "Se 65%, Ag 25%"}, {"frequency_cm-1": 178, "symmetry": "A2", "relative_intensity": null, "raman_active": true, "kinetic_energy": "Se 68%, Ag 20%"}, {"frequency_cm-1": 188, "symmetry": "A1 (∥ c)", "relative_intensity": 0, "raman_active": true, "kinetic_energy": "Se 74%, Te 22%"}, {"frequency_cm-1": 341, "symmetry": "B2 (∥ b)", "relative_intensity": 75, "raman_active": true, "kinetic_energy": "Si 90%"}, {"frequency_cm-1": 365, "symmetry": "B1 (∥ a)", "relative_intensity": 100, "raman_active": true, "kinetic_energy": "Si 82%, Se 18%", "motion": "stretches Si–Se"}, {"frequency_cm-1": 380, "symmetry": "A1 (∥ c)", "relative_intensity": 75, "raman_active": true, "kinetic_energy": "Si 86%", "motion": "stretches Si–Se"}]}, "structure": {"cell": {"a": 8.439, "b": 8.712, "c": 12.215}, "sites": [["Ag", "8b", 0.25, 0.25, 0], ["Cd", "4a", 0, 0, 0.2311], ["Si", "4a", 0, 0, 0.7289], ["Te", "8c", 0, 0.2275, 0.8553], ["Se", "8d", 0.2205, 0, 0.6175]], "relaxed_in": "r²SCAN+rVV10", "starting_structure": "a calculated one from the Open Quantum Materials Database"}, "ground_state": {"method": "r²SCAN+rVV10", "program": "dft", "energy_above_hull_meV_per_atom": 70, "magnetic_order": "none"}, "notes_on_the_results": {"notes": ["The Born charges, as means over directions and each element's atoms, are 1.16 for Ag, 2.40 for Cd, 2.59 for Si, −1.56 for Te and −2.10 for Se. A line's dipole needn't follow from the mean Born charges, since their principal values run from 1.56 to 2.84 for Cd, from −2.53 to −0.80 for Te and from −3.22 to −1.46 for Se.", "The lowest vibration at Γ, at 18 cm⁻¹, is too near zero to tell whether the crystal would distort."]}, "run_times": {"this_property": ["r²SCAN+rVV10 finite-difference Γ-point phonons with their ground state (8 atoms, 180 k-points): 2.2 min on 16 vCPUs (AMD EPYC).", "r²SCAN DFPT permittivity and Born charges with their ground state (8 atoms, 180 k-points, further k-points of its own for the field's response): 79 s on 16 vCPUs (AMD EPYC).", "Together these used 57 vCPU-minutes."]}}